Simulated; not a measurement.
{"molecule": "TiCl3(acac)", "what": "The cross section and rate for the ionisation of (acetylacetonato)trichlorotitanium by electrons, with its polarisability, in the gas", "formula": "C5H7Cl3O2Ti", "ligands": {"acac": "acetylacetonato"}, "about": "Each species is calculated as one molecule in vacuum, in its lowest form found. Molecules are chosen to fill series, and some have never been made.", "series": ["The ions of MCl3(acac), in the gas", "The ions of TiCl3X, in the gas"], "method": {"structure": "The lowest form found of the neutral, a singlet, from starts that the learned potential OrbMol-v2 proposed. It was relaxed in ωB97X-D3(BJ), in PySCF.", "cross_section": "The binary-encounter-Bethe (BEB) model of Kim and Rudd (Phys. Rev. A 50, 3954), a formula with no fitted constant, on the binding and kinetic energies of Hartree–Fock orbitals from PySCF 2.15.1. Those are in def2-TZVP. The level with the largest share (98%) of the orbital that ωB97X-D3(BJ)'s ion lacks is moved to ωB97M-V's vertical ionisation energy, as is any that lies above that, and the others keep Hartree–Fock's energies, which are often too deep. The rates depend strongly on those levels, so they're rougher than the peak. It's the total over all the ions that a collision gives, but leaves out excitation followed by autoionisation. Orbitals of like energies are listed together. Atoms beyond Ne have that basis uncontracted, and SBKJC core potentials, after Huo and Kim (Chem. Phys. Lett. 319, 576). Ionisation from those cores is left out.", "on_G₀W₀'s_levels": "The same sum, on ωB97X-D3(BJ)'s orbitals in that basis, with their binding energies from PySCF's G₀W₀ (density-fitted, by analytic continuation), and with no level moved. Each estimates a band of the photoelectron spectrum, without spin–orbit coupling, though beyond about 20 eV a real band often breaks up into satellites. Levels that DFT puts deeper than 40 eV only keep DFT's energies, and are marked so. A level's make-up is Löwdin's, in the free atoms' orbitals.", "dipole_and_polarisability": "ωB97M-V without its VV10 term, in PySCF, with all electrons in x2c-TZVPPall and diffuse functions. The polarisability is the electronic part alone, from the dipole in small static fields."}, "checks_against_measurements": ["On 1 measured peak cross section of a transition metal's compound, BEB on Hartree–Fock's levels is off by 0.30 Å² (2.0%), but that is too few to judge. BEB on G₀W₀'s levels is off by 9.7%.", "The rates, and the cross sections away from the peak, aren't checked.", "On 23 measured first photoelectron bands of transition metals' compounds (mostly closed shells), G₀W₀ is off by a mean of 0.25 eV (2.6%) and at most 0.7 eV, which passes the limit of 5% that was set beforehand. Their deeper levels aren't checked.", "On 16 measured polarisabilities (of hydrides, halides, three metallocenes and OsO4), ωB97M-V is off by a mean of 0.31 Å³ (3.6%), which passes the limit of 6% that was set beforehand, as do its trends. It had no case like this one, so this counts as unchecked."], "vertical_ionisation_energy_eV": {"ωB97M-V": 9.65, "PBE0-D3(BJ)": 9.41, "r²SCAN-D4": 9.16, "B2GP-PLYP-D3(BJ)": 9.63}, "Hartree–Fock_orbitals_[binding_eV,kinetic_eV,electrons]": [[10.5, 36.8, 2, "moved to the ionisation energy"], [11.5, 25.2, 4], [12.3, 23.8, 2], [12.4, 38.5, 2], [12.6, 35.1, 2], [13.1, 28.8, 4], [13.7, 30.9, 2], [13.8, 37.1, 2], [14.1, 29.3, 2], [14.7, 52.2, 2], [15.2, 42.9, 2], [15.7, 34.9, 4], [16.3, 29.6, 2], [16.7, 41.2, 2], [17.2, 34.1, 2], [17.5, 45.5, 2], [18.0, 35.5, 2], [19.4, 38.3, 2], [20.1, 50.7, 2], [21.6, 54.0, 2], [23.1, 48.9, 2], [27.2, 37.7, 2], [28.6, 16.4, 4], [28.6, 40.8, 2], [29.1, 16.1, 2], [30.2, 45.3, 2], [38.8, 70.9, 4], [54.6, 66.8, 6], [85.1, 37.9, 2], [307.7, 435.9, 10], [560.5, 794.3, 4]], "BEB_cross_section_Å²": {"10 eV": 0.0454, "12 eV": 0.426, "15 eV": 2.56, "20 eV": 7.77, "30 eV": 15.8, "50 eV": 22.9, "70 eV": 24.7, "100 eV": 24.4, "200 eV": 19.8, "500 eV": 11.8, "1000 eV": 7.18}, "its_peak": {"eV": 79, "Å²": 24.8}, "BEB_rate_coefficient_for_Maxwellian_electrons_m³_per_s": {"kT = 2 eV": {"value": 3.9e-16, "with_the_methods'_highest_and_lowest_ionisation_energies": [3.9e-16, 4.4e-16]}, "kT = 3 eV": {"value": 3.7e-15, "with_the_methods'_highest_and_lowest_ionisation_energies": [3.7e-15, 3.9e-15]}, "kT = 5 eV": {"value": 2.7e-14, "with_the_methods'_highest_and_lowest_ionisation_energies": [2.7e-14, 2.8e-14]}, "kT = 10 eV": {"value": 1.6e-13, "with_the_methods'_highest_and_lowest_ionisation_energies": [1.6e-13, 1.6e-13]}}, "on_G₀W₀'s_levels": {"G₀W₀_levels_[binding_eV,kinetic_eV,electrons,make-up]": [[9.9, 39.6, 2, "47% C 2p, 25% O 2p"], [10.6, 26.6, 4, "90% Cl 3p"], [10.8, 56.9, 2, "53% O 2p, 23% Cl 3p"], [11.3, 24.6, 2, "88% Cl 3p"], [11.4, 33.3, 2, "75% Cl 3p"], [11.9, 31.9, 2, "70% Cl 3p"], [12.0, 26.9, 2, "82% Cl 3p"], [12.4, 32.8, 2, "80% Cl 3p"], [12.4, 37.1, 2, "68% Cl 3p"], [12.7, 46.1, 2, "41% Cl 3p, 26% O 2p"], [12.8, 37.2, 2, "53% Cl 3p, 22% O 2p"], [13.6, 44.6, 2, "41% O 2p, 25% C 2p"], [14.2, 37.6, 2, "41% C 2p, 28% O 2p"], [14.5, 35.2, 2, "57% C 2p, 31% H 1s"], [15.2, 30.6, 2, "55% C 2p, 34% H 1s"], [15.2, 42.2, 2, "50% C 2p, 22% H 1s"], [15.6, 44.2, 2, "55% C 2p, 29% O 2p"], [15.8, 33.4, 2, "53% C 2p, 22% O 2p"], [16.2, 34.3, 2, "56% C 2p, 29% O 2p"], [17.3, 36.7, 2, "52% C 2p, 20% O 2p"], [17.6, 52.3, 2, "41% O 2p, 40% C 2p"], [18.9, 55.1, 2, "45% O 2p"], [20.3, 49.2, 2, "34% C 2p, 27% C 2s"], [23.6, 38.6, 2, "43% C 2s, 31% C 2p"], [24.0, 16.7, 4, "92% Cl 3s"], [24.4, 16.5, 2, "84% Cl 3s"], [24.8, 41.9, 2, "48% C 2s, 22% C 2p"], [25.7, 46.1, 2, "53% C 2s, 21% C 2p"], [32.5, 71.3, 4, "57% O 2s"], [46.6, 65.5, 6, "98% Ti 3p", "DFT's"], [72.0, 37.2, 2, "98% Ti 3s", "DFT's"], [281.5, 435.4, 10, "99% C 1s", "DFT's"], [524.1, 793.8, 4, "100% O 1s", "DFT's"]], "BEB_cross_section_Å²": {"10 eV": 0.0141, "12 eV": 0.837, "15 eV": 4.15, "20 eV": 10.6, "30 eV": 19.8, "50 eV": 27.4, "70 eV": 29.1, "100 eV": 28.4, "200 eV": 22.7, "500 eV": 13.4, "1000 eV": 8.13}, "its_peak": {"eV": 75, "Å²": 29.2}, "BEB_rate_coefficient_for_Maxwellian_electrons_m³_per_s": {"kT = 2 eV": 6.1e-16, "kT = 3 eV": 5.5e-15, "kT = 5 eV": 3.7e-14, "kT = 10 eV": 2e-13}, "agreement": "Its first level, at 9.88 eV, is 2% above ωB97M-V's vertical ionisation energy. Its peak is 17% above that on Hartree–Fock's levels, and its rate at kT = 3 eV is 48% above theirs."}, "in_ωB97M-V": {"dipole_moment_D": 7.56, "mean_polarisability_Å³": 23.0}, "atoms_in_ωB97X-D3(BJ)_Å": "Ti 0.000 0.000 0.000; Cl 2.080 0.112 -0.688; Cl -1.136 1.877 0.005; Cl 0.426 -0.075 2.174; C -2.040 -3.724 -0.015; C -1.509 -2.490 -0.681; O -0.889 -1.672 0.117; C -1.668 -2.246 -2.032; C -1.151 -1.066 -2.622; C -1.319 -0.792 -4.089; O -0.529 -0.194 -1.953; H -2.554 -4.386 -0.723; H -2.732 -3.426 0.788; H -1.204 -4.261 0.459; H -2.197 -2.969 -2.650; H -0.324 -0.666 -4.541; H -1.864 -1.593 -4.604; H -1.856 0.161 -4.210", "run_times": ["ωB97X-D3(BJ) relaxations of a neutral species, with its vibrations, and its single points in four functionals and with spin–orbit coupling, and its ions at that structure, its Hartree–Fock orbitals and its dipole in small fields, in PySCF (18 atoms): 1,553 s on 16 vCPUs (Intel Xeon).", "ωB97X-D3(BJ) single points of a neutral and its cation, with the neutral's Hartree–Fock orbitals and G0W0 levels, in PySCF (18 atoms): 356 s on 16 vCPUs (AMD EPYC)."]}